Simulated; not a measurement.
{"formula": "LaP5", "space_group": "P2_1/m", "property": "spin–orbit splittings at the band edges", "method": {"name": "r²SCAN with spin–orbit coupling", "program": "dft", "known_error": "In our tests on 11 semiconductors with no atom heavier than tellurium, r²SCAN's split-off energies were typically 5% under the measured ones (in Carrier and Wei, arXiv:cond-mat/0403409), while its gaps are usually too narrow, and its spin splittings have had only one test against measurement (Sakano et al., arXiv:1205.3005)."}, "notes": ["The bands, and so the gap, were made self-consistent with spin–orbit coupling, with no atom moved.", "The crystal has an inversion, which with time reversal keeps every level twofold, so no band's spins are split.", "Coordinates of k are in the reciprocal axes of the conventional cell.", "The remaining notes are on the crystal's structure and ground state.", "A crystal with this formula and space group has been made, but this one began from another, predicted structure, and needn't have the same arrangement of atoms."], "caution": "The crystal's structure or ground state is in some doubt; see the notes after the results.", "values": {"r²SCAN_gap_without_the_coupling_eV": 0.1, "r²SCAN_gap_with_the_coupling_eV": 0.1, "valence_top_at": "zone-boundary point k = (0.5, 0, 0)", "conduction_bottom_at": "zone-boundary point k = (0, 0, 0.5)", "valence_spin_splitting_meV": 0, "valence_spin_splitting_coefficient_α_eV_Å": 0, "conduction_spin_splitting_meV": 0, "conduction_spin_splitting_coefficient_α_eV_Å": 0}, "structure": {"cell": {"a": 5.065, "b": 9.698, "c": 5.564, "beta": 103.58}, "sites": [["La", "2e", 0.0239, 0.25, 0.3619], ["P", "2e", 0.3001, 0.25, 0.9193], ["P", "4f", 0.2983, 0.5355, 0.3953], ["P", "4f", 0.3837, 0.589, 0.0445]], "relaxed_in": "r²SCAN", "starting_structure": "a calculated one from the Alexandria database"}, "ground_state": {"method": "r²SCAN", "program": "dft", "energy_above_hull_meV_per_atom": 0, "magnetic_order": "none"}, "notes_on_the_results": {"notes": ["Without the coupling, neither edge is a threefold level that lies clear of the other bands, so no split-off energy is given.", "The remaining notes are on the crystal's structure and ground state.", "In r²SCAN, a gap as narrow as this crystal's is often half the real one, or less."]}, "run_times": {"this_property": ["r²SCAN+SOC single point with band energies (12 atoms, 60 k-points, with a search for the band edges over many further k-points): 18 s on 16 vCPUs (AMD EPYC)."]}}